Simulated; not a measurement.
{"formula": "Ag7Zr6F31", "space_group": "R-3", "property": "surface energy and band edges", "of": {"face": "(1 0 -1 1)", "terminations": ["Ag, with F at 0.09 Å, F at 0.17 Å, Ag at 0.56 Å, F at 0.75 Å, F at 1.03 Å and Zr at 1.63 Å beneath it as cut", "Ag, with F at 0.17 Å, F at 0.75 Å and Zr at 1.63 Å beneath it as cut"]}, "method": {"name": "r²SCAN on a slab", "program": "dft"}, "notes": ["The cut isn't flat, but goes round some atoms.", "The cut breaks 22.1 Ag–F (2.44 to 2.63 Å) and 4.2 Zr–F (2.07 to 2.20 Å) bonds per nm², for the two new faces together.", "The slab's two sides differ, so its energy and stress are their means, and any pair of numbers is in the order of the terminations.", "The slab is bare and stoichiometric. A learned potential (PET-OMat) chose its cut.", "The remaining notes are on the crystal's structure and ground state.", "r²SCAN puts Cu's and Ag's filled d levels too high, so such a compound's gap is typically 1 to 2 eV too narrow, and can close."], "caution": "Some of these results are doubtful; see the notes after them.", "structure": {"cell": {"a": 13.959, "c": 9.751}, "sites": [["Ag", "3a", 0, 0, 0], ["Ag", "18f", 0.0287, 0.4453, 0.6568], ["Zr", "18f", 0.0541, 0.8661, 0.3292], ["F", "3b", 0, 0, 0.5], ["F", "18f", 0.0229, 0.4475, 0.9261], ["F", "18f", 0.0363, 0.9108, 0.7174], ["F", "18f", 0.0413, 0.429, 0.4032], ["F", "18f", 0.048, 0.2104, 0.4976], ["F", "18f", 0.0547, 0.8752, 0.1175]], "relaxed_in": "r²SCAN", "starting_structure": "a measured one from the Crystallography Open Database", "slab": {"atoms": 132, "thickness_A": 22.8, "surface_cell": {"a": 8.69, "b": 8.69, "gamma": 106.9}}}, "values": {"mean_surface_energy_J_per_m2": null, "ionisation_energy_eV": null, "electron_affinity_eV": null}, "ground_state": {"method": "r²SCAN", "program": "dft", "energy_above_hull_meV_per_atom": 0, "magnetic_order": "none"}, "notes_on_the_results": {"notes": ["As cut, the slab has an electric field inside, from a polar cut or from charge that passes between its sides, and it wasn't relaxed. Another termination of this face needn't have one. Such a field tilts a slab's levels, and makes its energy depend on its thickness. So its figures are unreliable, and none is given as a value."], "on_the_method": {"known_error": "None applies, since it gives no value."}}, "run_times": {"this_property": ["The learned potential PET-OMat, first guess at the structure, which DFT may not use (44 atoms): 9 s on 4 vCPUs (AMD EPYC).", "The learned potential PET-OMat, screening and relaxations of candidate slabs, 10 runs: from 7 s (at most 128 atoms) to 19 min (at most 200 atoms, 10 faces) on 16 vCPUs, summing to 46 min.", "r²SCAN single point, 17 runs: from 15 s (44 atoms, 32 k-points) to 11 min (132 atoms, 49 k-points, cell with vacuum) on 16 vCPUs, summing to 56 min.", "r²SCAN single point (44 atoms, 20 k-points): 36 s on 4 vCPUs (Intel Xeon).", "r²SCAN single point (132 atoms, 36 k-points, cell with vacuum): 6.2 min on 32 vCPUs (AMD EPYC).", "r²SCAN relaxation in a fixed cell, 3 runs (cell with vacuum): from 81 s (132 atoms, 4 k-points, 5 steps) to 4.7 min (264 atoms, 2 k-points, 13 steps) on 16 vCPUs (AMD EPYC), summing to 7.9 min.", "r²SCAN single point with band energies, 2 runs: 7 s (44 atoms, 3×3×3 k-mesh, bands at 1 k-point) and 6.6 min (264 atoms, 3 k-points, bands at 11 k-points, cell with vacuum) on 16 vCPUs (AMD EPYC).", "HSE06 single point with band energies (44 atoms, 3×3×3 k-mesh, bands at 1 k-point): 35 s on 32 vCPUs (Intel Xeon).", "Together these used 35 vCPU-hours.", "These runs were for 7 cuts of its faces together."]}}